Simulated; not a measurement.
{"formula": "Cu2NiIrO6", "space_group": "R3", "property": "relaxed structure and formation energy", "method": {"name": "r²SCAN+U (U = 2.4 eV on Ni)", "program": "our DFT code", "known_error": "On oxides and halides with a U in our tests, it missed measured formation enthalpies by 0.03 eV per atom and volumes by 1% on average. Its competing phases and elements may have used any of our builds. Put on one zero, their energies agreed within 0.13 meV per atom in nine of ten, but about one magnetic run in fifty ended in another state."}, "notes": ["A learned potential took the relaxation's first steps, and DFT finished it. No distortion of lower symmetry was looked for, except any that an order of spins or orbitals brings, so the crystal may be unstable against one.", "The values with spin–orbit coupling rest on a further run, with no atom moved and the spins started along c. All the others leave it out. In our tests on six compounds, our DFT code and VASP differed by 0.01 eV per atom on average in the coupling's effect on the formation energy.", "The hull is built from a list of measured and predicted phases of these elements, in the same method. Most of those were relaxed by a learned potential and then loosely by DFT, which in a few left the potential's cell as it was.", "The energies of the metals with a U, and of O₂, F₂ and Cl₂, each have a shift that is fitted to measured formation enthalpies.", "The states at the Fermi level are averaged over about 0.1 eV.", "A label such as Cu1 counts that element's sites, in the structure's order.", "The formation energy is relative to fcc Cu, Ni's fitted energy, fcc Ir and O₂'s fitted energy.", "Our list of phases has no other structure of this formula, so none was compared.", "r²SCAN binds monovalent Cu in oxides too weakly against divalent Cu and the metal, by about 0.1 eV for each Cu atom in our test against measurement. So it makes Cu₂O unstable against CuO and Cu, though the real one is stable.", "The magnetic orders were compared without spin–orbit coupling, which is strong on Ir, and can change which is lowest.", "r²SCAN+U can choose the wrong magnetic order, or give one to a crystal that really has none."], "caution": "Some of these results are doubtful; see the notes after them.", "structure": {"cell": {"a": 5.045, "c": 13.563}, "sites": [["Cu", "3a", 0, 0, 0], ["Cu", "3a", 0, 0, 0.49], ["Ni", "3a", 0, 0, 0.2004], ["Ir", "3a", 0, 0, 0.6913], ["O", "9b", 0.0066, 0.3051, 0.5983], ["O", "9b", 0.0273, 0.6757, 0.7611]], "relaxed_in": "r²SCAN+U (U = 2.4 eV on Ni)", "before_relaxation": {"source": "a calculated one from the Alexandria database", "space_group": "R3", "cell": {"a": 5.109, "c": 13.706}, "sites": [["Cu", "3a", 0, 0, 0], ["Cu", "3a", 0, 0, 0.4908], ["Ni", "3a", 0, 0, 0.2004], ["Ir", "3a", 0, 0, 0.6916], ["O", "9b", 0.0058, 0.303, 0.5986], ["O", "9b", 0.0277, 0.6789, 0.7615]]}}, "values": {"formation_energy_eV_per_atom": -0.872, "energy_above_hull_meV_per_atom": 73, "band_gap_eV": 0.0, "states_at_fermi_level_per_eV_per_atom": 0.17, "unenhanced_sommerfeld_coefficient_mJ_per_K2_per_mol_of_atoms": 0.41, "density_g_per_cm3": 7.9, "volume_Å3_per_atom": 9.96, "magnetic_order": "ferrimagnetic", "kind_of_order_is_decided_in_this_method": true, "net_moment_μB_per_formula_unit": 1.0, "formation_energy_with_spin_orbit_eV_per_atom": -0.884, "band_gap_with_spin_orbit_eV": 0.0, "states_at_fermi_level_with_spin_orbit_per_eV_per_atom": 0.16, "dimensions_of_bonding": 3, "is_polar": true, "nearest_neighbours_Å": {"Ir–O": 1.95, "Cu–O": 1.97, "Ni–O": 1.99}, "neighbours": {"Cu1": "6 O (3 at 1.97 and 3 at 2.02 Å) [CuO₆ octahedron, angles 84 to 100°]", "Cu2": "6 O (3 at 1.97 and 3 at 2.12 Å) [CuO₆ octahedron, angles 77 to 103°]", "Ni": "6 O (3 at 1.99 and 3 at 2.13 Å) [NiO₆ octahedron, angles 79 to 102°]", "Ir": "6 O (3 at 1.95 and 3 at 1.98 Å) [IrO₆ octahedron, angles 84 to 99°]", "O1": "2 Cu at 1.97 and 2.12 Å, 1 Ir at 1.98 Å and 1 Ni at 1.99 Å", "O2": "1 Ir at 1.95 Å, 2 Cu at 1.97 and 2.02 Å and 1 Ni at 2.13 Å"}, "shortest_distances_of_other_pairs_Å": {"Cu–Ni": 2.72, "Cu–Ir": 2.73, "Cu–Cu": 3.61, "Ni–Ir": 3.61}, "lowest_mixture_of_other_formulas": [{"formula": "NiIr2O6", "space_group": "P4_2/mnm", "share_of_atoms": 0.45, "formation_energy_eV_per_atom": -1.053, "structure_is_by_analogy": true}, {"formula": "Cu3O4", "space_group": "P2_1/c", "share_of_atoms": 0.3, "formation_energy_eV_per_atom": -0.753, "structure_is_by_analogy": true}, {"formula": "CuO", "space_group": "C2/c", "share_of_atoms": 0.143, "formation_energy_eV_per_atom": -0.845, "structure_is_from": "the Materials Project"}, {"formula": "Ni7O8", "space_group": "Fm-3m", "share_of_atoms": 0.107, "formation_energy_eV_per_atom": -1.166, "structure_is_from": "our own calculations"}], "energy_above_that_mixture_meV_per_atom": 73}, "notes_on_the_results": {"notes": ["Through its 6 O, Cu1 shares a face with 1 Ni, edges with 3 Ir, and corners with 6 Cu (Cu–O–Cu 129 to 134°) and 3 Ni. Through its 6 O, Cu2 shares a face with 1 Ir, edges with 3 Ni, and corners with 6 Cu (Cu–O–Cu 129 to 134°) and 3 Ir. Through its 6 O, Ni shares a face with 1 Cu, edges with 3 Cu, and corners with 3 Cu and 6 Ir. Through its 6 O, Ir shares a face with 1 Cu, edges with 3 Cu, and corners with 3 Cu and 6 Ni.", "Occupations of the d shells' natural orbitals, out of 1 for each spin, with U = 2.4 eV on Ni: Ni, majority 1.00 × 2, 0.99, 0.98 × 2 and minority 0.99 × 3, 0.16 × 2.", "The electrons with a U may settle in several states, and this is the lowest that a search found in this cell.", "It has no gap, as the valence and conduction bands overlap, by at least 0.21 eV.", "With spin–orbit coupling it has no gap, as the valence and conduction bands, of both spins together, overlap by at least 0.10 eV. Without it there is none, as they overlap by at least 0.21 eV. The two overlaps come from different k-points, so a change in them needn't all be the coupling's.", "The crystal comes out as a metal with its U, which suits insulators: a U favours moments, and an order of charges or orbitals that would open a gap can be missed."]}, "run_times": {"relaxation_and_ground_state": ["The learned potential PET-OMat, first guess at the structure, which DFT may not use (10 atoms): 11 s on 4 vCPUs (AMD EPYC).", "Our DFT code, r²SCAN+U single point, 5 runs (10 atoms, spin-polarised): from 42 s to 3.0 min (both of those: 6×6×6 k-mesh, light settings) on 4 vCPUs (AMD EPYC), summing to 11 min.", "Our DFT code, r²SCAN+U single point, 7 runs (20 atoms, 108 k-points, spin-polarised, light settings): 16 s to 3.3 min each on 16 vCPUs (AMD EPYC), summing to 9.5 min.", "Our DFT code, r²SCAN+U search for the lowest filling of the orbitals, 2 runs (10 atoms, 3×3×3 k-mesh, spin-polarised, light settings): 12 to 26 s each on 4 vCPUs (AMD EPYC).", "Our DFT code, r²SCAN+U single point, 8 runs (10 atoms): from 11 s (6×6×6 k-mesh, light settings) to 20 s (6×6×6 k-mesh, spin-polarised, light settings) on 4 vCPUs (AMD EPYC), summing to 2.0 min.", "Our DFT code, r²SCAN+U single point, 19 runs (spin-polarised): from 9 s (20 atoms, 108 k-points, light settings) to 25 s (10 atoms, 10×10×10 k-mesh) on 16 vCPUs (AMD EPYC), summing to 5.5 min.", "Our DFT code, r²SCAN+U relaxation, 2 runs (spin-polarised): 21 s (10 atoms, 432 k-points, 5 steps) and 38 s (20 atoms, 242 k-points, 6 steps) on 16 vCPUs (AMD EPYC).", "Our DFT code, r²SCAN+U single point with band energies, 6 runs (10 atoms, 10×10×10 k-mesh, spin-polarised): from 19 s (bands at 33 k-points) to 49 s (bands at 672 k-points) on 16 vCPUs (AMD EPYC), summing to 3.5 min.", "Our DFT code, r²SCAN+U single point with density of states (10 atoms, 6×6×6 k-mesh, 12×12×12 k-mesh for the density of states, spin-polarised): 20 s on 16 vCPUs (AMD EPYC).", "Our DFT code, r²SCAN+U+SOC single point with density of states (10 atoms, 6×6×6 k-mesh, 12×12×12 k-mesh for the density of states): 67 s on 16 vCPUs (AMD EPYC).", "Our DFT code, r²SCAN+U+SOC single point with band energies (10 atoms, 6×6×6 k-mesh, bands at 18 k-points): 23 s on 16 vCPUs (AMD EPYC).", "Together these used 6.6 vCPU-hours."]}}